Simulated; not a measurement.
{"formula": "Ti4Sn2N", "space_group": "Pbam", "property": "optical response and colour of a metal", "method": {"name": "r²SCAN", "program": "dft", "known_error": "In our tests on 21 metals, its reflectance near 633 nm missed the measured one by 4 percentage points in the median, but by 19 to 28 in copper, TiN and AuAl₂, and in an earlier test by 38 in VN."}, "notes": ["The spectrum is that of independent particles, without local fields or spin–orbit coupling. The free electrons' damping isn't calculated, but taken as 0.1 eV. The transitions between bands are smeared by 0.1 eV, and their lifetimes, which would smooth peaks and dips, are left out.", "A reflectance is a flat surface's at normal incidence, and the colour is that of its mirror reflection in daylight. They and ε are means over polarisations. The film is free-standing and has that mean ε, and the sunlight is AM1.5G. The sphere is far smaller than the wavelength, and a value for a range is a mean over photon energy.", "The lowest plasmon is taken as the first energy at which ε₁ rises through zero with an ε₂ under 2, or under 5 if that zero is sharp. The strongest peak of energy loss can lie far higher. Over 8 eV ε₁ often grazes zero, so the plasmon can be many eV wide, and another zero could have counted. Its energy hasn't been tested against measurement."], "structure": {"cell": {"a": 7.284, "b": 10.162, "c": 3.156}, "sites": [["Ti", "4g", 0.1635, 0.0701, 0], ["Ti", "4h", 0.1288, 0.8202, 0.5], ["Sn", "4g", 0.0577, 0.3604, 0], ["N", "2b", 0, 0, 0.5]], "relaxed_in": "r²SCAN", "starting_structure": "a calculated one from the Alexandria database"}, "values": {"unscreened_plasma_energy_of_free_electrons_eV": 3.09, "least_unscreened_plasma_energy_over_polarisations_eV": 1.92, "polarisation_of_plasmon_and_onset": "along c", "lowest_plasmon_eV": 15.76, "interband_onset_eV": null, "reflectance_percent": {"450 nm": 47, "550 nm": 50, "633 nm": 52, "650 nm": 53}, "permittivity_at_633_nm": {"ε1": 1.8, "ε2": 19}, "interband_ε2": {"0.5 eV": 37, "0.75 eV": 25, "1 eV": 24, "1.25 eV": 24, "1.5 eV": 28, "2 eV": 19, "3 eV": 12, "5 eV": 11}, "colour_CIELAB": {"L*": 76, "a*": 0, "b*": 4, "C*": 4}, "sunlight_absorbed_by_an_opaque_piece_percent": 47, "daylight_through_a_10_nm_film_percent": 26, "width_of_hyperbolic_range_eV": 0.0, "absorption_of_a_small_sphere_in_water_um2_per_um3": {"400 to 700 nm": 16, "700 to 1350 nm": 4.8}, "mean_interband_ε2_from_800_to_2500_nm": 26}, "ground_state": {"method": "r²SCAN", "program": "dft", "energy_above_hull_meV_per_atom": 69, "magnetic_order": "none"}, "notes_on_the_results": {"notes": ["The free electrons' plasma energy is 3.09 eV (1.9 along a, 2.3 along b and 4.4 along c). The plasmon is given for light polarised along c, where the crystal conducts best. That polarisation's ε₁ first rises through zero at 1.04 eV, but with an ε₂ of 18 that is too damped to count as a plasmon. The lowest zero that is sharp, or has little loss, is the plasmon at 15.76 eV.", "Up to 8 eV, the mean ε₂ of the transitions between bands has a local peak of 12 at 5.5 eV. For light polarised along c, the ε₂ of the transitions between bands is already over 1 at 0.3 eV, the lowest energy that is looked at, so no onset is given. A clear window, in which it stays under 1 just above the plasmon, is looked for only where the plasmon lies under 5 eV.", "At 633 nm, by axis, ε is 3.0 + 19i along a, 3.5 + 23i along b and −1.2 + 16i along c. Depending on the polarisation, it reflects 50% along a, 54% along b and 52% along c, a contrast of 4 points.", "The absorption of a small sphere of it in water has no strong, clear peak between 0.5 and 5 eV, but rises to 38 μm² per μm³ by 5 eV. The sphere's plasmon needs ε₁ near −3.5 and a small ε₂.", "From 2.14 eV to 2.81 eV, ε₁ is negative for one polarisation and positive for another, and that is the widest of several such stretches. But to count as hyperbolic it has to be larger in size than ε₂ in both, and no such range is 0.05 eV wide. Within that stretch it comes nearest at 2.28 eV, where ε is 4.2 + 18i along a, −0.91 + 18i along b and −0.57 + 15i along c."]}, "run_times": {"this_property": ["r²SCAN single point with independent-particle optics (14 atoms, 240 k-points, 120-point k-mesh for the optics, 194 bands, k·p interpolation between the k-points): 2.2 min on 4 vCPUs (Intel Xeon)."]}}